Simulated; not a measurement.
{"formula": "La2HfO5", "space_group": "Cmcm", "property": "phonon spectrum", "method": {"name": "harmonic phonons by finite displacements in r²SCAN", "program": "The DFT code for the forces and phonopy 4.13 for the interpolation, with our own scripts for the force constants and sums", "known_error": "In our tests of r²SCAN on insulators without moments, the highest optical frequency at Γ, without any longitudinal shift, was typically 1.3% from the measured one (91 crystals) and the entropy at 298 K 1.2% (62), with nine in ten within about 6 and 4%, but one soft polar mode was 30% too low."}, "notes": ["The force constants are from frozen waves at 6 distinct wavevectors, on a superlattice that is at least 8 Å across.", "The LO–TO splitting is from Born charges and ε∞ found by perturbation theory with r²SCAN.", "The optical frequencies at Γ are without the shift of the longitudinal modes.", "The sums over the modes are given whether or not the crystal survives to each temperature, and leave out anharmonicity and thermal expansion.", "An instability between the calculated wavevectors could be missed, as could a weak one to a uniform strain.", "The Debye temperature is that of a Debye spectrum with the same mean frequency, and can lie far from the usual one, which rests on the sound waves.", "The dispersion's lines are in the reciprocal axes of the conventional cell, and run from Γ up to the wave that doubles the primitive cell. A point with * is interpolated, which is least sure for the lowest branches, and can make a real mode imaginary. At ζ = 0 the longitudinal modes have their shift for that direction. On a superlattice under 10 Å across, a low mode with * can be off by half or more, as one was in our test of HfVGe. Here the interpolation may well make the lowest modes too soft.", "Wavevectors q are in the reciprocal axes of the conventional cell. After ≡ comes the shortest equivalent one.", "The values leave out spin–orbit coupling.", "The remaining notes are on the crystal's structure and ground state.", "The gap in r²SCAN is typically 20 to 30% too narrow, by our tests."], "caution": "Some of these results are doubtful; see the notes after them.", "structure": {"cell": {"a": 4.194, "b": 12.028, "c": 11.141}, "sites": [["La", "8f", 0, 0.1386, 0.0719], ["Hf", "4c", 0, 0.8311, 0.25], ["O", "4c", 0, 0.2839, 0.25], ["O", "8f", 0, 0.0504, 0.6204], ["O", "8f", 0, 0.2807, 0.5966]], "relaxed_in": "r²SCAN", "starting_structure": "a calculated one from the Materials Project"}, "values": {"has_imaginary_modes": null, "highest_frequency_cm-1": 719, "optical_frequencies_at_gamma_cm-1": [53, 76, 84, 88, 91, 102, 103, 111, 135, 145, 146, 152, 152, 164, 179, 180, 190, 200, 215, 220, 253, 271, 282, 286, 311, 326, 330, 333, 338, 374, 377, 396, 404, 429, 432, 445, 447, 465, 483, 491, 517, 541, 630, 667, 668], "highest_longitudinal_frequency_at_gamma_cm-1": 719, "frequencies_at_zone_boundary_cm-1": {"q = (1, 0, 0) ≡ (0, 1, 0)": [10, 52, 61, 76, 79, 88, 99, 102, 104, 110, 116, 122, 125, 140, 155, 171, 178, 182, 184, 186, 190, 199, 254, 262, 264, 266, 282, 311, 327, 333, 359, 361, 368, 395, 400, 412, 431, 440, 445, 468, 482, 491, 518, 549, 561, 595, 691, 710], "q = (0, 0, 1/2)": [36, 36, 39, 39, 82, 82, 86, 86, 109, 109, 127, 127, 130, 130, 139, 139, 182, 182, 192, 192, 209, 209, 236, 236, 285, 285, 328, 328, 329, 329, 339, 339, 392, 392, 412, 412, 438, 438, 452, 452, 487, 487, 505, 505, 629, 629, 667, 667], "q = (1, 0, 1/2) ≡ (0, 1, 1/2)": [41, 41, 71, 71, 78, 78, 102, 102, 105, 105, 115, 115, 145, 145, 146, 146, 177, 177, 193, 193, 199, 199, 256, 256, 262, 262, 316, 316, 330, 330, 330, 330, 377, 377, 429, 429, 437, 437, 450, 450, 487, 487, 526, 526, 584, 584, 699, 699], "q = (1/2, 1/2, 0)": [69, 73, 84, 100, 104, 108, 122, 128, 137, 139, 149, 154, 161, 171, 186, 190, 194, 200, 208, 221, 224, 228, 243, 259, 274, 287, 301, 302, 311, 311, 313, 316, 328, 340, 410, 412, 413, 418, 481, 486, 486, 496, 576, 580, 594, 613, 686, 689], "q = (1/2, 1/2, 1/2)": [78, 78, 91, 91, 107, 107, 126, 126, 138, 138, 152, 152, 163, 163, 169, 169, 206, 206, 219, 219, 227, 227, 249, 249, 280, 280, 302, 302, 305, 305, 317, 317, 339, 339, 411, 411, 416, 416, 482, 482, 493, 493, 576, 576, 605, 605, 688, 688]}, "dispersion_cm-1": {"(ζ, 0, 0)": {"ζ = 0": [0, 0, 0, 53, 76, 84, 91, 95, 102, 103, 111, 135, 145, 146, 152, 152, 164, 179, 180, 189, 209, 215, 220, 253, 271, 282, 286, 311, 330, 333, 338, 374, 377, 396, 404, 429, 432, 445, 447, 465, 469, 491, 517, 541, 610, 630, 667, 668], "ζ = 1/2*": [70, 84, 86, 99, 102, 115, 118, 119, 122, 140, 149, 156, 166, 171, 192, 194, 199, 200, 208, 211, 224, 235, 243, 255, 274, 289, 298, 305, 310, 311, 312, 314, 337, 337, 410, 412, 413, 414, 480, 485, 486, 495, 576, 581, 592, 612, 688, 689], "ζ = 1": [10, 52, 61, 76, 79, 88, 99, 102, 104, 110, 116, 122, 125, 140, 155, 171, 178, 182, 184, 186, 190, 199, 254, 262, 264, 266, 282, 311, 327, 333, 359, 361, 368, 395, 400, 412, 431, 440, 445, 468, 482, 491, 518, 549, 561, 595, 691, 710]}, "(0, ζ, 0)": {"ζ = 0": [0, 0, 0, 53, 76, 84, 87, 91, 102, 103, 111, 135, 145, 146, 152, 152, 169, 179, 180, 189, 200, 215, 220, 263, 271, 282, 286, 311, 326, 330, 338, 369, 374, 377, 404, 429, 432, 445, 447, 465, 483, 491, 516, 541, 565, 630, 668, 719], "ζ = 1/2": [7, 33, 57, 80, 84, 84, 86, 90, 101, 104, 110, 126, 128, 152, 153, 164, 171, 178, 179, 192, 200, 209, 232, 259, 265, 281, 285, 311, 327, 332, 349, 368, 368, 386, 400, 423, 432, 442, 445, 467, 483, 491, 517, 549, 557, 613, 679, 716], "ζ = 1": [10, 52, 61, 76, 79, 88, 99, 102, 104, 110, 116, 122, 125, 140, 155, 171, 178, 182, 184, 186, 190, 199, 254, 262, 264, 266, 282, 311, 327, 333, 359, 361, 368, 395, 400, 412, 431, 440, 445, 468, 482, 491, 518, 549, 561, 595, 691, 710]}, "(0, 0, ζ)": {"ζ = 0": [0, 0, 0, 53, 76, 84, 87, 91, 102, 103, 111, 135, 145, 146, 152, 152, 164, 179, 189, 191, 200, 218, 220, 253, 282, 286, 311, 326, 330, 333, 338, 362, 377, 396, 404, 429, 432, 445, 447, 453, 483, 491, 491, 517, 628, 630, 667, 668], "ζ = 1/4*": [19, 19, 42, 48, 60, 85, 87, 105, 105, 107, 111, 124, 136, 140, 147, 150, 169, 184, 189, 198, 198, 215, 225, 247, 283, 286, 316, 327, 330, 335, 337, 351, 384, 395, 405, 423, 434, 443, 448, 453, 484, 490, 495, 514, 628, 629, 667, 668], "ζ = 1/2": [36, 36, 39, 39, 82, 82, 86, 86, 109, 109, 127, 127, 130, 130, 139, 139, 182, 182, 192, 192, 209, 209, 236, 236, 285, 285, 328, 328, 329, 329, 339, 339, 392, 392, 412, 412, 438, 438, 452, 452, 487, 487, 505, 505, 629, 629, 667, 667]}}, "density_of_states": {"bin_width_cm-1": 40, "percent_of_modes": [1, 5, 12, 11, 10, 7, 7, 9, 6, 3, 7, 6, 4, 2, 4, 2, 1, 3]}, "mean_frequency_cm-1": 292, "mean_frequency_by_element_cm-1": {"La": 149, "Hf": 152, "O": 377}, "debye_temperature_of_the_mean_frequency_K": 560, "widest_gap_cm-1": 37, "branch_groups": [{"branches": 46, "range_cm-1": [0, 630], "kinetic_energy_percent": {"O": 61, "La": 26, "Hf": 13}}, {"branches": 2, "range_cm-1": [667, 719], "kinetic_energy_percent": {"O": 98}}], "zero_point_energy_meV_per_atom": 54.3, "vibrational_free_energy_meV_per_atom": {"50 K": 54, "100 K": 52, "200 K": 40, "298 K": 19, "600 K": -83, "1000 K": -274}, "vibrational_entropy_J_per_K_mol_atoms": {"50 K": 2.0, "100 K": 6.8, "200 K": 16.3, "298 K": 23.9, "600 K": 39.6, "1000 K": 51.9}, "isochoric_heat_capacity_J_per_K_mol_atoms": {"50 K": 4.2, "100 K": 10.1, "200 K": 17.3, "298 K": 20.6, "600 K": 23.7, "1000 K": 24.5}, "isochoric_specific_heat_at_298_K_J_per_g_K": 0.307, "mean_on_site_force_constant_N_per_m": {"La": 229, "Hf": 330, "O": 157}, "rms_displacement_along_one_axis_at_298_K_Å": null, "rms_displacement_along_one_axis_at_0_K_Å": null, "rms_displacement_by_axis_at_298_K_Å": null}, "ground_state": {"method": "r²SCAN", "program": "dft", "energy_above_hull_meV_per_atom": 107, "magnetic_order": "none"}, "notes_on_the_results": {"notes": ["No mode is imaginary at the wavevectors that were calculated. Between them the interpolation dips to 12i cm⁻¹ in a few modes, which is probably its own error. Calculated directly at q = (0, 1/2, 0), where it gave 7i, the lowest mode is 7 cm⁻¹.", "The zone's boundary is listed only where a wave doubles the cell. The softest mode there has 50% of its kinetic energy on La, 35% on Hf and 14% on O, and moves the atoms mostly along a.", "The displacements are unsettled and may be far off, and the sums at 50 to 200 K are less sure than the rest, since they rest on the longest waves, which the interpolation makes too soft.", "A mode at Γ or on the zone's boundary is too soft, beside the calculation's noise, to be sure of its frequency or that it's real.", "The remaining notes are on the crystal's structure and ground state.", "Another structure of this formula, one from the Materials Project in space group Pnma, lies 80 meV per atom below the crystal."]}, "run_times": {"this_property": ["r²SCAN single point, 18 runs (16 atoms, 40 k-points): 24 to 37 s each on 4 vCPUs (Intel Xeon), summing to 9.1 min.", "r²SCAN single point, 57 runs: from 12 s (32 atoms, 20 k-points) to 42 s (64 atoms, 10 k-points) on 16 vCPUs (Intel Xeon), summing to 21 min.", "r²SCAN DFPT permittivity and Born charges with their ground state (16 atoms, 40 k-points, further k-points of its own for the field's response): 28 s on 16 vCPUs (Intel Xeon).", "phonopy, phonon spectrum and thermal properties from given force constants (16 atoms): 3 s on 4 vCPUs (AMD EPYC).", "phonopy, phonon density of states from given force constants (16 atoms): 2 s on 4 vCPUs (AMD EPYC).", "phonopy, phonon dispersion from given force constants (16 atoms): 1 s on 4 vCPUs (AMD EPYC).", "Together these used 6.4 vCPU-hours."]}}